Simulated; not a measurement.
{"material": "amorphous SiO₂/largely crystalline HfO₂ with an oxide layer of 75% Al and 25% Nb", "family": "dipole layers between amorphous silica and largely crystalline hafnia", "design": {"dopant": "Nb", "codopant": "Al", "share": 75}, "added_cations_1e14_per_cm2": {"Al": 5.44, "Nb": 1.81}, "method": "Learned potentials made this structure. NEP89 quenched the two films, and PET-MAD relaxed them, and then, with every mass set to 25 u, melted the middle of the stack at 5000 K, held it at 3200 K for 4.5 ps, cooled it to 1400 K in 9 ps and then to 100 K, and relaxed it. r²SCAN at 500 eV (PAW, Γ point, dipole correction) then relaxed it for up to 12 steps, towards 0.12 eV/Å. Atoms tagged 0 stayed where the potentials put them, and those tagged 2 moved as one body. The undoped stacks' and crystalline oxides' values were calculated beforehand in the DFT code, with the same PAW files. A threshold shift is the vacuum step of a blank, which is the same stack with a layer of HfO₂, less this stack's.", "check_against_measurements": "This method missed its check: for six elements, differences between mean shifts were 0.32 V off, where 0.25 was allowed and predicting no change gives 0.44. That supports a large change's direction, and not its size. The other quantities are unchecked. Measured with Al alone, in other stacks: +40 mV for each 10¹⁴/cm² (Suarez-Segovia et al., IEEE Electron Device Letters), and +0.12 V for 0.56 nm of its oxide (Zheng et al., IEEE Transactions on Electron Devices, 2022). No measured shift was compared for Nb.", "limits": "There is no silicon channel, gate metal or fixed charge, and the layer was put at the interface by hand. The potentials have no explicit long-range electrostatics. PET-MAD's energies favour large dipoles more than r²SCAN's do, so it probably exaggerates differences between layers. The slab's free faces can set its gap. The melt's height is fixed by an assumed volume for each oxide, which the added thickness mostly repeats.", "note": "This is one small glass. Its step scatters from glass to glass by 0.6 to 1.2 V, depending on the layer, so only the mean of many is a prediction. A state's shares are as the DFT code divides it among the atoms, and another division would give other shares.", "zero_of_the_shifts": "The blank only adds HfO₂ to HfO₂, which should shift nothing, yet its vacuum step lies 0.26 ± 0.05 V from that of the stack with no layer, for an unknown cause. So the zero of these shifts is unsure by about that much, and those from the blank were mostly more negative than the measured ones.", "threshold_shift_of_all_cells_V": {"mean": 0.291, "standard_error": 0.074, "cells": 128, "mean_from_the_stack_with_no_layer": 0.556}, "r2SCAN": {"vacuum_step_hafnia_less_silica_eV": -1.577, "slab_gap_eV": 3.126, "highest_filled_state_shares": {"Si": 0.02, "O": 0.94, "Hf": 0.02, "Nb": 0.02, "Al": 0.0}, "lowest_empty_state_shares": {"Si": 0.03, "O": 0.34, "Hf": 0.0, "Nb": 0.62, "Al": 0.01}, "threshold_shift_V": -0.256, "largest_force_left_eV_per_angstrom": 1.676, "dopants": {"Al": {"effective_coordination_number": 3.96, "oxygen_bond_angstrom": 1.781, "share_of_its_oxygens_on_Si": 0.48, "share_of_its_oxygens_on_Hf": 0.57}, "Nb": {"effective_coordination_number": 4.64, "oxygen_bond_angstrom": 1.937, "share_of_its_oxygens_on_Si": 0.58, "share_of_its_oxygens_on_Hf": 0.33}}, "Si_O_Si_bridges": 39, "oxygens_on_one_Si": 18, "O_O_bonds": 0}, "structure_from_the_learned_potentials": {"cell_angstrom": [10.5, 10.5, 29.0], "elements": "Si O O O O Si O Si O O O O O O O O Si O O O O Si Si O Si Si Si Si O O O O O O O O O Si O O O Si Si O O O Si O Si Si Si Si O O Si O O O O O O O Si Si O O Si Si O Si O O Hf O O O Hf O O Hf O Hf Hf Hf O O O Hf Hf Hf O O O O O O O O O O O Hf O Hf Hf O O O Hf Hf O Hf O Hf O O O O O Hf Hf O O O O O Hf O O O O Hf Hf O Hf O O O O O O O Hf Hf Nb Al O O Al O O O Al Al O O O O O O Nb O O O Al Al", "tags": "1111100110011010000000000111011101111111110010011001101101101011000000012121111111212112121212121221222211211111112122222122211122122111222212221111111111111111111111", "positions_angstrom": [[1.981, 10.113, 11.48], [4.809, 4.75, 11.455], [6.207, 1.979, 10.95], [2.495, 8.601, 11.709], [4.198, 0.072, 10.525], [8.188, 0.898, 6.936], [1.486, 5.811, 5.287], [1.478, 5.477, 11.602], [1.171, 9.72, 16.305], [5.612, 6.841, 7.283], [10.018, 4.666, 8.546], [7.066, 6.128, 11.866], [6.762, 7.59, 14.057], [2.063, 1.444, 7.907], [8.938, 9.332, 10.374], [3.98, 1.221, 5.958], [5.26, 0.381, 6.529], [0.76, 6.857, 7.602], [5.217, 0.581, 8.129], [10.128, 4.132, 6.04], [8.543, 2.496, 7.262], [6.962, 6.324, 8.082], [1.515, 7.2, 6.196], [6.756, 0.891, 6.124], [4.861, 9.972, 9.238], [3.647, 7.619, 12.236], [10.213, 6.027, 14.179], [7.13, 1.581, 12.207], [9.312, 0.175, 5.962], [8.639, 5.823, 13.958], [4.844, 7.322, 11.176], [4.113, 7.992, 13.722], [3.102, 7.544, 6.41], [1.879, 10.38, 9.895], [2.106, 3.972, 11.833], [2.878, 0.612, 12.429], [6.294, 9.385, 9.812], [7.16, 6.119, 13.481], [0.326, 5.896, 12.64], [10.217, 1.175, 9.75], [6.314, 5.686, 9.444], [3.607, 4.305, 12.458], [1.259, 4.335, 6.0], [4.125, 8.691, 8.544], [1.327, 5.75, 10.005], [7.865, 5.227, 7.216], [2.407, 1.551, 6.276], [0.407, 10.264, 11.925], [0.658, 0.727, 15.886], [0.943, 5.465, 8.423], [9.067, 4.085, 7.295], [7.772, 9.17, 9.243], [4.153, 2.687, 12.692], [0.387, 9.993, 7.826], [9.647, 0.18, 10.978], [5.973, 0.68, 13.0], [1.448, 0.438, 5.581], [8.585, 0.98, 11.87], [3.551, 4.47, 14.099], [7.754, 7.709, 8.515], [10.486, 7.425, 14.95], [8.077, 10.421, 8.281], [5.758, 5.975, 10.937], [3.514, 4.425, 15.769], [0.643, 8.482, 5.643], [5.111, 9.277, 6.204], [0.287, 9.986, 6.203], [4.492, 8.036, 7.088], [2.027, 2.975, 5.543], [0.948, 0.635, 8.827], [1.867, 4.512, 7.503], [6.188, 4.918, 13.997], [8.522, 9.723, 22.175], [6.881, 7.639, 18.358], [4.641, 9.716, 23.661], [6.635, 4.543, 18.297], [10.153, 0.99, 19.374], [3.524, 0.932, 17.891], [3.95, 9.482, 16.21], [2.486, 6.127, 18.265], [6.03, 2.667, 19.962], [5.147, 7.827, 19.676], [0.687, 0.962, 23.272], [2.614, 9.45, 17.961], [7.407, 0.974, 21.892], [8.6, 0.886, 17.895], [9.311, 8.487, 17.656], [5.939, 0.969, 23.285], [7.395, 2.724, 18.441], [3.279, 6.207, 22.181], [3.734, 7.816, 18.215], [1.832, 9.709, 23.699], [6.071, 9.685, 19.64], [4.641, 6.211, 23.662], [3.576, 4.368, 18.331], [1.834, 6.207, 23.699], [4.314, 1.616, 14.859], [7.086, 6.223, 23.713], [1.836, 2.708, 23.698], [0.904, 6.275, 19.773], [4.691, 4.467, 21.697], [0.689, 7.96, 23.276], [4.687, 0.964, 21.7], [0.688, 4.46, 23.275], [2.272, 2.758, 18.195], [8.861, 9.689, 19.955], [4.644, 2.719, 23.654], [0.75, 1.447, 17.404], [5.076, 0.63, 16.378], [10.273, 8.057, 19.485], [1.208, 7.733, 17.766], [4.789, 0.938, 19.658], [3.623, 6.186, 20.072], [10.234, 4.654, 19.606], [9.934, 0.974, 21.688], [3.469, 2.541, 20.02], [9.939, 7.968, 21.692], [4.692, 7.959, 21.703], [9.892, 9.723, 23.646], [5.938, 4.469, 23.287], [8.524, 6.223, 22.18], [3.52, 9.748, 19.944], [7.409, 7.971, 21.895], [7.087, 2.721, 23.707], [7.084, 9.721, 23.704], [0.886, 9.839, 19.276], [5.025, 4.454, 19.693], [6.112, 1.124, 18.057], [2.16, 0.96, 21.884], [9.893, 6.218, 23.654], [8.768, 2.81, 19.887], [8.522, 2.724, 22.176], [3.277, 9.71, 22.182], [8.831, 3.12, 16.754], [7.516, 9.537, 18.186], [9.637, 0.571, 15.376], [9.936, 4.471, 21.691], [2.165, 7.958, 21.891], [7.409, 4.476, 21.896], [2.161, 4.459, 21.886], [0.76, 2.671, 19.674], [9.895, 2.719, 23.648], [5.94, 7.967, 23.29], [3.277, 2.711, 22.177], [5.774, 3.07, 14.354], [2.909, 1.649, 13.824], [8.825, 6.324, 20.082], [0.14, 4.832, 15.167], [8.459, 1.553, 16.081], [6.154, 6.117, 20.085], [5.072, 3.852, 16.013], [2.855, 6.158, 12.246], [7.541, 6.042, 18.798], [4.772, 1.176, 11.71], [1.5, 1.368, 14.716], [5.33, 6.801, 16.217], [6.518, 9.601, 16.315], [2.608, 3.177, 16.255], [0.927, 4.442, 17.885], [7.372, 2.804, 13.292], [5.367, 8.177, 15.23], [2.905, 5.811, 16.316], [9.106, 5.365, 17.948], [6.76, 1.821, 15.644], [0.12, 8.278, 16.423], [10.003, 4.435, 16.702]]}, "structure_after_r2SCAN": {"cell_angstrom": [10.5, 10.5, 29.0], "elements": "Si O O O O Si O Si O O O O O O O O Si O O O O Si Si O Si Si Si Si O O O O O O O O O Si O O O Si Si O O O Si O Si Si Si Si O O Si O O O O O O O Si Si O O Si Si O Si O O Hf O O O Hf O O Hf O Hf Hf Hf O O O Hf Hf Hf O O O O O O O O O O O Hf O Hf Hf O O O Hf Hf O Hf O Hf O O O O O Hf Hf O O O O O Hf O O O O Hf Hf O Hf O O O O O O O Hf Hf Nb Al O O Al O O O Al Al O O O O O O Nb O O O Al Al", "tags": "1111100110011010000000000111011101111111110010011001101101101011000000012121111111212112121212121221222211211111112122222122211122122111222212221111111111111111111111", "positions_angstrom": [[2.082, 9.89, 11.334], [4.776, 4.423, 11.347], [6.901, 2.264, 11.416], [2.876, 8.484, 11.326], [4.488, 0.407, 10.502], [8.188, 0.898, 6.936], [1.486, 5.811, 5.287], [1.589, 5.232, 11.526], [1.046, 8.933, 16.251], [5.612, 6.841, 7.283], [10.018, 4.666, 8.546], [7.158, 5.5, 11.75], [6.704, 6.74, 14.014], [2.063, 1.444, 7.907], [8.863, 9.224, 10.375], [3.98, 1.221, 5.958], [5.26, 0.381, 6.529], [0.76, 6.857, 7.602], [5.217, 0.581, 8.129], [10.128, 4.132, 6.04], [8.543, 2.496, 7.262], [6.962, 6.324, 8.082], [1.515, 7.2, 6.196], [6.756, 0.891, 6.124], [4.861, 9.972, 9.238], [3.767, 7.388, 12.08], [10.22, 5.378, 14.06], [7.673, 1.448, 12.62], [9.312, 0.175, 5.962], [8.662, 5.025, 13.823], [5.056, 7.008, 11.168], [4.17, 7.772, 13.591], [3.102, 7.544, 6.41], [2.03, 10.396, 9.799], [2.256, 3.728, 11.647], [2.739, 0.375, 12.374], [6.269, 9.346, 9.813], [7.204, 5.359, 13.35], [0.36, 5.402, 12.548], [10.253, 1.034, 9.854], [6.329, 5.5, 9.335], [3.683, 3.886, 12.434], [1.259, 4.335, 6.0], [4.125, 8.691, 8.544], [1.38, 5.657, 9.975], [7.865, 5.227, 7.216], [2.407, 1.551, 6.276], [0.507, 9.675, 11.73], [0.587, -0.065, 15.814], [0.943, 5.465, 8.423], [9.067, 4.085, 7.295], [7.738, 9.161, 9.223], [4.28, 2.356, 12.809], [0.387, 9.993, 7.826], [9.775, -0.096, 10.993], [6.228, 0.671, 13.095], [1.448, 0.438, 5.581], [8.975, 0.699, 12.145], [3.345, 4.337, 13.966], [7.754, 7.709, 8.515], [10.339, 6.778, 14.855], [8.077, 10.421, 8.281], [5.816, 5.603, 10.86], [3.291, 3.939, 15.572], [0.643, 8.482, 5.643], [5.111, 9.277, 6.204], [0.287, 9.986, 6.203], [4.492, 8.036, 7.088], [2.027, 2.975, 5.543], [0.948, 0.635, 8.827], [1.867, 4.512, 7.503], [6.258, 4.062, 13.699], [8.423, 8.948, 22.038], [6.762, 6.9, 18.179], [4.542, 8.941, 23.524], [6.609, 3.75, 18.105], [10.064, 0.284, 19.207], [3.445, 0.235, 17.762], [3.857, 8.7, 16.194], [2.358, 5.369, 18.232], [5.934, 1.883, 19.747], [5.078, 7.031, 19.543], [0.588, 0.187, 23.134], [2.491, 8.683, 17.883], [7.308, 0.199, 21.754], [8.556, 0.161, 17.698], [9.186, 7.77, 17.559], [5.84, 0.194, 23.148], [7.288, 1.881, 18.218], [3.18, 5.432, 22.043], [3.608, 7.058, 18.155], [1.733, 8.934, 23.562], [5.968, 8.853, 19.638], [4.542, 5.436, 23.525], [3.526, 3.617, 18.146], [1.735, 5.432, 23.562], [4.392, 0.876, 14.82], [6.988, 5.448, 23.576], [1.738, 1.933, 23.561], [0.78, 5.486, 19.712], [4.592, 3.692, 21.56], [0.591, 7.185, 23.139], [4.589, 0.189, 21.562], [0.59, 3.685, 23.138], [2.2, 2.038, 18.007], [8.734, 8.93, 19.837], [4.546, 1.944, 23.517], [0.704, 0.685, 17.308], [4.976, -0.18, 16.355], [10.148, 7.3, 19.375], [1.075, 6.977, 17.739], [4.68, 0.155, 19.554], [3.54, 5.38, 19.964], [10.101, 3.878, 19.459], [9.835, 0.199, 21.551], [3.379, 1.799, 19.875], [9.84, 7.193, 21.555], [4.593, 7.184, 21.566], [9.793, 8.948, 23.509], [5.839, 3.694, 23.15], [8.426, 5.448, 22.043], [3.377, 9.029, 19.819], [7.311, 7.196, 21.758], [6.988, 1.946, 23.57], [6.985, 8.946, 23.567], [0.754, 9.092, 19.179], [4.961, 3.672, 19.54], [6.069, 0.126, 18.047], [2.062, 0.184, 21.746], [9.794, 5.443, 23.516], [8.673, 2.038, 19.713], [8.424, 1.949, 22.039], [3.178, 8.935, 22.045], [8.939, 2.463, 16.726], [7.416, 8.83, 18.127], [9.583, -0.114, 15.25], [9.837, 3.696, 21.554], [2.066, 7.183, 21.753], [7.31, 3.701, 21.759], [2.062, 3.684, 21.748], [0.703, 1.937, 19.509], [9.796, 1.944, 23.511], [5.841, 7.192, 23.152], [3.178, 1.936, 22.04], [5.886, 2.384, 14.512], [2.92, 1.075, 13.9], [8.695, 5.529, 19.948], [0.206, 4.193, 15.03], [8.466, 1.077, 15.777], [6.082, 5.327, 19.9], [4.872, 3.34, 15.738], [2.838, 6.063, 12.12], [7.465, 5.296, 18.588], [5.324, 1.37, 11.63], [1.564, 0.499, 14.739], [5.093, 6.02, 16.029], [6.44, 8.858, 16.144], [2.512, 2.563, 15.974], [0.867, 3.717, 17.769], [7.969, 2.06, 14.189], [5.332, 7.454, 15.152], [2.665, 5.216, 16.29], [9.088, 4.792, 17.75], [6.65, 1.304, 16.052], [0.0, 7.511, 16.38], [9.996, 3.837, 16.549]]}, "run_times": ["melt and quench of 2 cells with the learned potential PET-MAD, 64 runs (166 atoms): 2,433 to 7,485 s each on 4 vCPUs (AMD EPYC, Intel Xeon).", "r²SCAN relaxation, 128 runs (166 atoms): 93 to 1,123 s each on 16 vCPUs (AMD EPYC, Intel Xeon).", "HSE06 single point, 4 runs (166 atoms): 483 to 681 s each on 16 vCPUs (AMD EPYC)."]}